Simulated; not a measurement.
{"formula": "LaPaN2Te", "space_group": "I4mm", "property": "effective masses", "method": {"name": "r²SCAN without spin–orbit coupling or phonons, as the bare bands' conductivity masses, averaged over each edge's carriers at 300 K", "program": "The DFT code and BoltzTraP2 26.3.1", "known_error": "We have no test on f bands, whose masses depend strongly on the functional."}, "notes": ["A carrier's mass is the harmonic mean over directions.", "The distance to the next band is the least at one k-point, among the states within 0.1 eV of the edge.", "Spin–orbit coupling splits a degenerate valence top, and can make the holes' density-of-states mass lighter.", "In reality an actinide's 5f bands are much changed by spin–orbit coupling and by correlation, which are left out, so the figures for any edge that is made of them are only a rough guide.", "The remaining notes are on the crystal's structure and ground state.", "Few compounds of Pa have been made, so a missing competing phase is likelier than usual.", "The gap in r²SCAN is typically 20 to 30% too narrow, by our tests.", "With spin–orbit coupling a gap in r²SCAN is usually too narrow, so it needn't be nearer the real one than the gap without."], "structure": {"cell": {"a": 4.026, "c": 13.046}, "sites": [["La", "2a", 0, 0, 0], ["Pa", "2a", 0, 0, 0.3239], ["N", "4b", 0, 0.5, 0.3941], ["Te", "2a", 0, 0, 0.6626]], "relaxed_in": "r²SCAN", "starting_structure": "a calculated one from the Alexandria database"}, "values": {"electron_mass_mₑ": 1.5, "electron_masses_by_direction_mₑ": {"in the ab plane": 4.0, "along c": 0.67}, "electron_density_of_states_mass_mₑ": 1.9, "effective_density_of_conduction_states_at_300_K_per_cm3": 6.6e+19, "conduction_bottom_at": "Γ", "distance_to_the_next_conduction_band_eV": 0.15, "hole_mass_mₑ": 0.5, "hole_masses_by_direction_mₑ": {"in the ab plane": 0.38, "along c": 1.5}, "hole_density_of_states_mass_mₑ": 2.7, "effective_density_of_valence_states_at_300_K_per_cm3": 1.1e+20, "valence_top_at": "Γ", "distance_to_the_next_valence_band_eV": 0.0}, "ground_state": {"method": "r²SCAN", "program": "dft", "energy_above_hull_meV_per_atom": 0, "magnetic_order": "none"}, "notes_on_the_results": {"notes": ["Two bands meet at the valence top, to within 5 meV."]}, "run_times": {"this_property": ["r²SCAN single point with band energies, 7 runs (5 atoms, 100 k-points): from 7 s (bands at 1 k-point) to 21 s (bands at 320 k-points) on 4 vCPUs (AMD EPYC), summing to 93 s.", "BoltzTraP2, band interpolation and Boltzmann transport (5 atoms, 5 bands, 728 irreducible k-points): 30 s on 4 vCPUs (Intel Xeon).", "Together these used 8.2 vCPU-minutes."]}}